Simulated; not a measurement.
{"material": "amorphous SiO₂/largely crystalline HfO₂ with an oxide layer of 75% Po and 25% Lu", "family": "dipole layers between amorphous silica and largely crystalline hafnia", "design": {"dopant": "Lu", "codopant": "Po", "share": 75}, "added_cations_1e14_per_cm2": {"Lu": 1.81, "Po": 5.44}, "method": "Learned potentials made this structure. NEP89 quenched the two films, and PET-MAD relaxed them, and then, with every mass set to 25 u, melted the middle of the stack at 5000 K, held it at 3200 K for 4.5 ps, cooled it to 1400 K in 9 ps and then to 100 K, and relaxed it. r²SCAN at 500 eV (PAW, Γ point, dipole correction) then relaxed it for up to 12 steps, towards 0.12 eV/Å. Atoms tagged 0 stayed where the potentials put them, and those tagged 2 moved as one body. The undoped stacks' and crystalline oxides' values were calculated beforehand in the DFT code, with the same PAW files. A threshold shift is the vacuum step of a blank, which is the same stack with a layer of HfO₂, less this stack's.", "check_against_measurements": "This method missed its check: for six elements, differences between mean shifts were 0.32 V off, where 0.25 was allowed and predicting no change gives 0.44. That supports a large change's direction, and not its size. The other quantities are unchecked. No measured shift was compared for Lu. No measured shift was compared for Po.", "limits": "There is no silicon channel, gate metal or fixed charge, and the layer was put at the interface by hand. The potentials have no explicit long-range electrostatics. PET-MAD's energies favour large dipoles more than r²SCAN's do, so it probably exaggerates differences between layers. The slab's free faces can set its gap. The melt's height is fixed by an assumed volume for each oxide, which the added thickness mostly repeats.", "note": "This is one small glass. Its step scatters from glass to glass by 0.6 to 1.2 V, depending on the layer, so only the mean of many is a prediction. A state's shares are as the DFT code divides it among the atoms, and another division would give other shares.", "zero_of_the_shifts": "The blank only adds HfO₂ to HfO₂, which should shift nothing, yet its vacuum step lies 0.26 ± 0.05 V from that of the stack with no layer, for an unknown cause. So the zero of these shifts is unsure by about that much, and those from the blank were mostly more negative than the measured ones.", "threshold_shift_of_all_cells_V": {"mean": -0.796, "standard_error": 0.071, "cells": 125, "mean_from_the_stack_with_no_layer": -0.527}, "r2SCAN": {"vacuum_step_hafnia_less_silica_eV": -1.342, "slab_gap_eV": 2.863, "highest_filled_state_shares": {"Si": 0.02, "O": 0.87, "Hf": 0.01, "Po": 0.08, "Lu": 0.01}, "lowest_empty_state_shares": {"Si": 0.01, "O": 0.46, "Hf": 0.02, "Po": 0.51, "Lu": 0.01}, "threshold_shift_V": 0.075, "largest_force_left_eV_per_angstrom": 0.107, "dopants": {"Lu": {"effective_coordination_number": 6.22, "oxygen_bond_angstrom": 2.239, "share_of_its_oxygens_on_Si": 0.36, "share_of_its_oxygens_on_Hf": 0.36}, "Po": {"effective_coordination_number": 3.51, "oxygen_bond_angstrom": 2.06, "share_of_its_oxygens_on_Si": 0.52, "share_of_its_oxygens_on_Hf": 0.33}}, "Si_O_Si_bridges": 41, "oxygens_on_one_Si": 14, "O_O_bonds": 0}, "structure_from_the_learned_potentials": {"cell_angstrom": [10.5, 10.5, 30.0], "elements": "Si O Si O O O O O O Si O O Si O O O Si O O O Si O O O Si O O O O O Si O Si Si Si Si Si Si O O O O O Si Si O O O Si O O Si O Si Si O O Si O Si O O O O Si O O O O O Si O O O O Hf O O O O Hf O O Hf O Hf Hf O O O O O Hf O Hf O Hf O Hf Hf Hf O Hf O Hf O Hf O Hf O O Hf O O Hf O Hf O O O O O O Hf Hf Hf Hf O O O O Hf O O O O O O O O O Hf O O Po O Po O Lu O O Po O O O Po O Po O O O Po O O Lu O O", "tags": "11010110011110111000000011111010111100011100100100101001100110111001000112222112122212121111211211121212221122211211221112111221122222221111221211111111111111111111111", "positions_angstrom": [[8.787, 2.856, 11.464], [7.574, 3.102, 12.544], [9.562, 9.841, 6.756], [10.46, 6.534, 10.595], [8.583, 8.67, 6.148], [8.016, 2.999, 16.897], [2.541, 9.296, 13.372], [3.155, 3.699, 8.311], [9.185, 4.072, 6.051], [3.71, 6.638, 11.162], [3.678, 10.299, 10.329], [2.102, 8.99, 19.812], [7.736, 8.039, 9.969], [2.905, 9.26, 8.044], [3.718, 7.792, 10.031], [6.015, 3.267, 10.432], [2.857, 9.074, 9.628], [1.441, 1.63, 7.747], [7.373, 2.01, 6.231], [2.531, 6.176, 7.761], [7.741, 3.559, 6.682], [5.068, 5.57, 8.041], [2.299, 7.861, 5.82], [6.284, 1.317, 8.502], [1.702, 7.919, 13.164], [1.307, 2.933, 10.069], [9.171, 8.769, 10.282], [5.13, 6.737, 11.922], [0.439, 7.144, 17.003], [8.574, 0.166, 7.773], [5.981, 8.089, 12.277], [7.752, 3.458, 8.338], [7.962, 6.353, 13.844], [7.008, 2.477, 9.406], [5.982, 2.947, 12.061], [1.556, 0.533, 17.086], [7.122, 0.737, 7.246], [2.515, 6.272, 6.144], [0.587, 4.054, 7.767], [5.936, 7.453, 18.991], [1.693, 0.87, 11.705], [3.509, 5.339, 10.219], [2.121, 0.061, 5.843], [1.067, 1.28, 6.178], [9.126, 5.743, 11.092], [4.037, 5.784, 5.667], [10.129, 0.573, 5.844], [1.325, 8.844, 10.096], [3.575, 5.255, 8.595], [0.416, 9.106, 7.268], [9.17, 4.21, 10.664], [7.108, 8.424, 6.847], [8.957, 5.768, 12.708], [5.492, 5.781, 6.48], [1.964, 9.177, 6.718], [6.592, 8.709, 10.893], [5.034, 9.178, 13.003], [1.657, 3.068, 8.483], [7.347, 8.009, 8.406], [1.222, 2.388, 11.61], [7.859, 6.48, 10.41], [6.373, 9.893, 6.688], [2.5, 6.85, 12.224], [4.933, 3.915, 12.886], [0.072, 8.152, 10.826], [0.985, 2.749, 5.469], [1.237, 5.369, 5.595], [8.196, 1.844, 10.34], [6.233, 7.219, 6.214], [6.572, 4.59, 6.154], [0.334, 4.105, 6.166], [7.2, 7.672, 13.267], [7.433, 9.767, 20.646], [2.385, 8.277, 22.711], [0.622, 3.343, 24.526], [4.134, 7.163, 22.997], [5.88, 5.756, 22.512], [0.688, 1.433, 20.782], [5.725, 9.683, 15.758], [7.638, 0.536, 24.463], [5.88, 0.612, 20.239], [4.13, 3.347, 24.524], [0.629, 0.534, 24.468], [4.128, 1.912, 22.999], [8.501, 0.594, 15.635], [0.634, 7.16, 23.004], [9.467, 5.526, 20.429], [7.626, 3.346, 24.522], [5.785, 2.149, 18.751], [9.27, 6.865, 18.984], [6.872, 10.302, 18.405], [2.39, 4.57, 15.153], [9.376, 4.496, 24.099], [0.725, 4.223, 20.682], [6.001, 5.788, 20.321], [2.372, 0.5, 22.514], [9.164, 0.436, 20.466], [2.671, 0.408, 15.957], [7.744, 3.172, 19.078], [2.376, 4.495, 24.099], [2.591, 0.32, 20.376], [5.878, 3.028, 22.704], [0.569, 7.947, 18.914], [4.127, 5.787, 24.465], [0.624, 1.91, 22.997], [4.14, 8.595, 24.526], [7.806, 8.349, 19.152], [0.618, 6.847, 20.848], [5.879, 4.497, 24.093], [7.634, 8.596, 24.524], [5.885, 8.28, 22.702], [3.883, 7.966, 18.992], [9.323, 1.69, 18.949], [9.377, 5.756, 22.518], [2.434, 5.339, 20.402], [7.656, 6.995, 20.888], [9.387, 9.748, 24.095], [9.388, 8.278, 22.71], [4.338, 4.451, 20.267], [2.176, 6.579, 18.844], [7.564, 1.833, 20.799], [0.639, 8.593, 24.531], [4.404, 9.826, 19.731], [4.438, 3.777, 18.327], [0.611, 2.83, 19.163], [7.629, 1.912, 22.993], [5.887, 9.745, 24.094], [9.57, 4.158, 18.833], [9.733, 9.265, 19.688], [5.882, 0.503, 22.512], [7.625, 5.788, 24.471], [7.634, 7.163, 22.998], [4.131, 0.536, 24.467], [2.375, 3.024, 22.714], [9.383, 0.503, 22.507], [2.37, 5.752, 22.516], [3.288, 8.311, 17.156], [7.679, 4.472, 20.632], [4.074, 6.884, 20.826], [6.352, 4.664, 18.558], [0.628, 5.785, 24.476], [2.386, 9.745, 24.099], [4.11, 1.576, 20.894], [9.376, 3.03, 22.706], [3.469, 3.215, 14.231], [1.562, 7.47, 14.7], [9.861, 8.411, 15.821], [5.582, 1.41, 12.258], [2.433, 6.339, 16.421], [10.157, 2.378, 12.17], [2.384, 3.811, 18.718], [6.537, 0.725, 16.641], [4.183, 5.729, 17.712], [6.888, 5.265, 14.38], [2.114, 3.307, 12.628], [3.681, 0.301, 12.288], [4.375, 6.806, 15.209], [9.401, 2.406, 15.617], [8.402, 8.565, 17.197], [0.285, 8.304, 12.444], [0.529, 1.93, 16.836], [5.835, 5.769, 16.172], [2.062, 1.122, 18.565], [4.985, 3.818, 16.171], [3.82, 9.003, 15.225], [8.87, 6.732, 15.129], [0.651, 9.717, 17.367]]}, "structure_after_r2SCAN": {"cell_angstrom": [10.5, 10.5, 30.0], "elements": "Si O Si O O O O O O Si O O Si O O O Si O O O Si O O O Si O O O O O Si O Si Si Si Si Si Si O O O O O Si Si O O O Si O O Si O Si Si O O Si O Si O O O O Si O O O O O Si O O O O Hf O O O O Hf O O Hf O Hf Hf O O O O O Hf O Hf O Hf O Hf Hf Hf O Hf O Hf O Hf O Hf O O Hf O O Hf O Hf O O O O O O Hf Hf Hf Hf O O O O Hf O O O O O O O O O Hf O O Po O Po O Lu O O Po O O O Po O Po O O O Po O O Lu O O", "tags": "11010110011110111000000011111010111100011100100100101001100110111001000112222112122212121111211211121212221122211211221112111221122222221111221211111111111111111111111", "positions_angstrom": [[8.839, 2.91, 11.417], [7.634, 3.205, 12.492], [9.562, 9.841, 6.756], [10.564, 6.554, 10.488], [8.583, 8.67, 6.148], [8.212, 3.124, 16.677], [2.685, 9.306, 13.178], [3.155, 3.699, 8.311], [9.185, 4.072, 6.051], [3.835, 6.679, 11.142], [3.714, 10.426, 10.193], [2.353, 9.176, 19.632], [7.813, 8.064, 9.941], [2.905, 9.26, 8.044], [3.823, 7.882, 10.061], [5.999, 3.208, 10.446], [2.925, 9.123, 9.613], [1.441, 1.63, 7.747], [7.373, 2.01, 6.231], [2.531, 6.176, 7.761], [7.741, 3.559, 6.682], [5.068, 5.57, 8.041], [2.299, 7.861, 5.82], [6.284, 1.317, 8.502], [1.821, 7.933, 13.076], [1.332, 2.927, 10.068], [9.262, 8.781, 10.221], [5.252, 6.815, 11.894], [0.63, 7.269, 16.864], [8.574, 0.166, 7.773], [6.119, 8.15, 12.27], [7.752, 3.458, 8.338], [8.152, 6.38, 13.761], [7.016, 2.471, 9.404], [6.014, 3.116, 12.102], [1.75, 0.682, 16.83], [7.122, 0.737, 7.246], [2.515, 6.272, 6.144], [0.587, 4.054, 7.767], [6.179, 7.627, 18.765], [1.736, 0.915, 11.772], [3.583, 5.387, 10.208], [2.121, 0.061, 5.843], [1.067, 1.28, 6.178], [9.238, 5.757, 10.999], [4.037, 5.784, 5.667], [10.129, 0.573, 5.844], [1.412, 8.903, 10.128], [3.575, 5.255, 8.595], [0.416, 9.106, 7.268], [9.244, 4.224, 10.563], [7.108, 8.424, 6.847], [9.124, 5.778, 12.613], [5.492, 5.781, 6.48], [1.964, 9.177, 6.718], [6.715, 8.774, 10.882], [5.204, 9.266, 12.984], [1.657, 3.068, 8.483], [7.347, 8.009, 8.406], [1.275, 2.438, 11.622], [7.95, 6.505, 10.377], [6.373, 9.893, 6.688], [2.599, 6.831, 12.179], [5.004, 4.218, 12.807], [0.153, 8.162, 10.783], [0.985, 2.749, 5.469], [1.237, 5.369, 5.595], [8.22, 1.863, 10.339], [6.233, 7.219, 6.214], [6.572, 4.59, 6.154], [0.334, 4.105, 6.166], [7.371, 7.706, 13.21], [7.672, 9.94, 20.448], [2.629, 8.458, 22.478], [0.866, 3.524, 24.293], [4.378, 7.344, 22.765], [6.123, 5.937, 22.279], [0.94, 1.619, 20.546], [5.918, 9.727, 15.731], [7.882, 0.717, 24.23], [6.123, 0.784, 20.024], [4.374, 3.528, 24.292], [0.872, 0.715, 24.236], [4.372, 2.093, 22.767], [8.67, 0.734, 15.389], [0.878, 7.341, 22.772], [9.696, 5.704, 20.205], [7.87, 3.527, 24.289], [6.014, 2.306, 18.508], [9.5, 7.056, 18.784], [7.203, 10.538, 18.214], [2.503, 4.702, 15.056], [9.62, 4.677, 23.866], [0.952, 4.4, 20.458], [6.241, 5.962, 20.101], [2.616, 0.68, 22.282], [9.399, 0.621, 20.233], [2.894, 0.535, 15.712], [7.991, 3.347, 18.842], [2.62, 4.676, 23.867], [2.826, 0.518, 20.132], [6.122, 3.208, 22.472], [0.81, 8.134, 18.732], [4.37, 5.968, 24.233], [0.868, 2.09, 22.764], [4.384, 8.776, 24.293], [8.04, 8.531, 18.939], [0.851, 7.032, 20.63], [6.123, 4.678, 23.861], [7.877, 8.777, 24.291], [6.128, 8.46, 22.47], [4.125, 8.153, 18.797], [9.584, 1.868, 18.707], [9.621, 5.937, 22.286], [2.672, 5.505, 20.198], [7.887, 7.166, 20.662], [9.631, 9.929, 23.862], [9.631, 8.458, 22.478], [4.579, 4.617, 20.077], [2.401, 6.749, 18.659], [7.804, 2.014, 20.552], [0.882, 8.773, 24.299], [4.647, 10.038, 19.434], [4.663, 3.911, 18.162], [0.843, 3.019, 18.942], [7.873, 2.093, 22.76], [6.131, 9.926, 23.862], [9.804, 4.344, 18.595], [9.961, 9.462, 19.442], [6.125, 0.684, 22.279], [7.869, 5.969, 24.238], [7.878, 7.344, 22.766], [4.374, 0.717, 24.235], [2.619, 3.205, 22.481], [9.626, 0.683, 22.275], [2.614, 5.932, 22.283], [3.466, 8.446, 16.982], [7.915, 4.645, 20.402], [4.317, 7.059, 20.597], [6.585, 4.828, 18.338], [0.872, 5.966, 24.243], [2.629, 9.926, 23.867], [4.352, 1.76, 20.653], [9.62, 3.211, 22.473], [3.624, 3.402, 14.15], [1.727, 7.571, 14.624], [10.046, 8.463, 15.652], [5.447, 1.703, 12.614], [2.623, 6.445, 16.32], [10.198, 2.45, 12.168], [2.618, 3.982, 18.505], [6.745, 0.834, 16.428], [4.418, 5.89, 17.579], [7.093, 5.298, 14.312], [2.2, 3.349, 12.602], [3.728, 0.334, 12.161], [4.551, 6.896, 15.051], [9.558, 2.533, 15.382], [8.562, 8.712, 16.957], [0.364, 8.276, 12.408], [0.734, 2.052, 16.496], [6.013, 5.908, 16.046], [2.265, 1.292, 18.299], [5.152, 3.97, 16.018], [4.019, 9.106, 15.06], [9.099, 6.766, 15.013], [0.863, 9.861, 17.113]]}, "run_times": ["melt and quench of 2 cells with the learned potential PET-MAD, 64 runs (167 atoms): 2,198 to 5,566 s each on 4 vCPUs (AMD EPYC, Intel Xeon).", "r²SCAN relaxation, 126 runs (167 atoms): 464 to 2,508 s each on 16 vCPUs (AMD EPYC, Intel Xeon).", "HSE06 single point, 4 runs (167 atoms): 649 to 1,400 s each on 16 vCPUs (AMD EPYC, Intel Xeon)."]}